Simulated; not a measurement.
{"formula": "Nb12RuIn3", "space_group": "Pmmm", "property": "electric field gradients and quadrupole couplings", "method": {"name": "r²SCAN", "program": "dft", "known_error": "In our tests on 74 crystals, 83 quadrupole couplings of various elements lay typically 10% from the measured ones, and within 25% four times in five, though small ones can be far off."}, "notes": ["Spin–orbit coupling is left out, which can move the gradients at and beside In. In our tests it moved some heavy elements' by next to nothing, and Bi's in Bi₂Se₃ by over half."], "caution": "Some of these results are doubtful; see the notes after them.", "structure": {"cell": {"a": 5.248, "b": 5.261, "c": 10.569}, "sites": [["Nb", "2i", 0.2582, 0, 0], ["Nb", "2j", 0.2449, 0, 0.5], ["Nb", "2r", 0, 0.5, 0.1158], ["Nb", "2r", 0, 0.5, 0.3694], ["Nb", "4v", 0.5, 0.2576, 0.2408], ["Ru", "1f", 0.5, 0.5, 0], ["In", "1h", 0.5, 0.5, 0.5], ["In", "2q", 0, 0, 0.2499]], "relaxed_in": "r²SCAN", "starting_structure": "a calculated one from the Alexandria database"}, "values": {"sites": null}, "ground_state": {"method": "r²SCAN", "program": "dft", "energy_above_hull_meV_per_atom": 13, "magnetic_order": "none"}, "notes_on_the_results": {"notes": ["The gradients are for atoms at rest. Vzz is the tensor's principal value of largest size, in 10²¹ V/m², and η its asymmetry. C_Q is the size of eQVzz/h, for ¹¹⁵In, which has spin 9/2 and Q = +772 mb (Stone, IAEA, INDC(NDS)-0833, 2021). A site's number counts its element's sites in the structure's order. None is given as a value, since a gradient at In didn't settle.", "At In1, Vzz = −1.82 along a and η = 0.94, so ¹¹⁵In has C_Q = 33.9 MHz and its highest NQR line at 5.23 MHz.", "The gradient at In2 didn't settle, since its Vzz of about +0.24 changes by 0.08 on a coarser mesh of k-points.", "By Löwdin's projections, In1's p orbital along the axis of Vzz holds 0.85 electrons, and the two across it 0.84 each on average. These counts move charge from anions to cations, so they compare only between sites with like neighbours, and to about 0.03 electron. In our tests an imbalance of under 0.2 electron followed the gradient poorly.", "Vzz at other sites: Nb1 −7.60 (with η = 0.88, so of unsure sign), Nb2 +12.2, Nb3 +13.4, Nb4 +2.59, Nb5 +9.34, Ru −1.13.", "At another element's site that isn't called unsure, a coarser mesh of k-points may change the gradient by up to a quarter, or by 0.04 × 10²¹ V/m² where it is small."]}, "run_times": {"this_property": ["r²SCAN single point with electric field gradients, 2 runs (16 atoms): 17 s (294 k-points) and 27 s (648 k-points) on 16 vCPUs (AMD EPYC).", "r²SCAN single point (16 atoms, 294 k-points): 24 s on 16 vCPUs (Intel Xeon).", "Together these used 18 vCPU-minutes."]}}